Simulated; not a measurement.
{"formula": "Sr6Ca2Mn5Fe3O24", "space_group": "P2", "property": "Bader charges", "method": {"name": "r²SCAN+U (U = 1.7 eV on Mn and 2.5 eV on Fe), with Bader's analysis of the density", "program": "our DFT code", "known_error": "In our tests on over 100 crystals, our DFT code's and VASP's mean charges of an element differed by 0.01 e in the median, and by about 0.3 e at most, in perchlorates, where our DFT code's match a calculation with all the electrons."}, "notes": ["Sites are numbered by element in the order of the structure's list, and are given only where an element's atoms differ by 0.05 e or more.", "A Bader charge is not an oxidation state: in a salt it's usually smaller, and in an alloy it also counts how the atoms share the space.", "Our own script averages the atoms' charges, and gives any maximum of the density on a bond between two like atoms of a non-metal or metalloid to those atoms.", "Electrons between the atoms, as in an electride, count as an atom's unless the density has a maximum there.", "The remaining notes are on the crystal's structure and ground state.", "r²SCAN+U can choose the wrong magnetic order, or give one to a crystal that really has none."], "caution": "The crystal's structure or ground state is in some doubt; see the notes after the results.", "values": {"mean_charges_e": {"Sr": 1.62, "Ca": 1.64, "Mn": 2.01, "Fe": 1.97, "O": -1.21}, "charges_of_unlike_sites_e": {"O1": -1.22, "O2": -1.24, "O3": -1.23, "O4": -1.21, "O5": -1.21, "O6": -1.23, "O7": -1.17, "O8": -1.2, "O9": -1.21, "O10": -1.22, "O11": -1.2, "O12": -1.21, "O13": -1.21, "O14": -1.18, "O15": -1.19, "O16": -1.2}, "mean_basin_volumes_Å3": {"Sr": 14.6, "Ca": 11.6, "Mn": 6.6, "Fe": 6.6, "O": 11.5}}, "structure": {"cell": {"a": 7.581, "b": 7.643, "c": 7.603, "beta": 90}, "sites": [["Sr", "2e", 0.2493, 0, 0.7505], ["Sr", "2e", 0.2493, 0.5008, 0.2492], ["Sr", "2e", 0.2488, 0.5008, 0.7507], ["Ca", "2e", 0.2475, 0.9998, 0.2478], ["Mn", "1a", 0, 0.2487, 0], ["Mn", "1a", 0, 0.7523, 0], ["Mn", "1b", 0, 0.752, 0.5], ["Mn", "1c", 0.5, 0.2486, 0], ["Mn", "1c", 0.5, 0.7523, 0], ["Fe", "1b", 0, 0.2486, 0.5], ["Fe", "1d", 0.5, 0.2484, 0.5], ["Fe", "1d", 0.5, 0.7522, 0.5], ["O", "1a", 0, 0.0001, 0], ["O", "1a", 0, 0.5009, 0], ["O", "1b", 0, 0.502, 0.5], ["O", "1b", 0, 0.9988, 0.5], ["O", "1c", 0.5, 0.0009, 0], ["O", "1c", 0.5, 0.5005, 0], ["O", "1d", 0.5, 0.0005, 0.5], ["O", "1d", 0.5, 0.5005, 0.5], ["O", "2e", -0.0213, 0.2499, 0.2478], ["O", "2e", 0.0274, 0.7575, 0.249], ["O", "2e", 0.2492, 0.7503, 0.5231], ["O", "2e", 0.2505, 0.2436, 0.0275], ["O", "2e", 0.2497, 0.7509, -0.0234], ["O", "2e", 0.2519, 0.2435, 0.4741], ["O", "2e", 0.5245, 0.2506, 0.2475], ["O", "2e", 0.4725, 0.7583, 0.2484]], "relaxed_in": "r²SCAN+U (U = 1.7 eV on Mn and 2.5 eV on Fe)", "starting_structure": "a calculated one from the Materials Project"}, "ground_state": {"method": "r²SCAN+U", "program": "our DFT code", "energy_above_hull_meV_per_atom": 38, "magnetic_order": "ferrimagnetic", "kind_of_order_is_decided_in_this_method": false}, "notes_on_the_results": {"notes": ["The remaining notes are on the crystal's structure and ground state.", "The magnetic order is undecided, since the lowest states are too close to rank with confidence.", "The crystal comes out as a metal with its U, which suits insulators: a U favours moments, and an order of charges or orbitals that would open a gap can be missed."]}, "run_times": {"this_property": ["Our DFT code, r²SCAN+U single point with Bader charges (40 atoms, 200 k-points, spin-polarised): 6.4 min on 16 vCPUs (AMD EPYC)."]}}